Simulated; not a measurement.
{"formula": "Hf2FeCu3Al2", "space_group": "P3m1", "property": "magnetic moments under pressure", "method": {"name": "r²SCAN, from cells of slightly less and more volume with the shape and atoms relaxed, at 0 K", "program": "dft", "known_error": "In our tests of r²SCAN on three strongly magnetic metals, the net moment's fall with pressure was within 12% of the measured one in two of them, but three times too small in YFe₂, and in 29 crystals whose d ln m/d ln V was 1 or more, another meta-GGA found no magnetic order in half, and typically differed by a factor of two in the rest."}, "notes": ["The values leave out spin–orbit coupling.", "The remaining notes are on the crystal's structure and ground state.", "r²SCAN puts the magnetic metals Cr, Fe and Co too low in energy beside many of their compounds, so one that has been made can seem unstable, most of all where that element is among its competing phases.", "r²SCAN can give a metal moments that are too large, or that the real one lacks, and can choose the wrong order."], "caution": "The crystal's structure or ground state is in some doubt; see the notes after the results.", "values": {"log_moment_slope_with_log_volume": 2.34, "hydrostatic_bulk_modulus_GPa": 141}, "structure": {"cell": {"a": 4.158, "c": 8.013}, "sites": [["Hf", "1a", 0, 0, 0], ["Hf", "1b", "1/3", "2/3", 0.4917], ["Fe", "1a", 0, 0, 0.3354], ["Cu", "1a", 0, 0, 0.6605], ["Cu", "1b", "1/3", "2/3", 0.1577], ["Cu", "1b", "1/3", "2/3", 0.8342], ["Al", "1c", "2/3", "1/3", 0.2481], ["Al", "1c", "2/3", "1/3", 0.7518]], "relaxed_in": "r²SCAN", "starting_structure": "a calculated one from the Open Quantum Materials Database"}, "ground_state": {"method": "r²SCAN", "program": "dft", "energy_above_hull_meV_per_atom": 90, "magnetic_order": "antiferromagnetic", "kind_of_order_is_decided_in_this_method": false}, "notes_on_the_results": {"notes": ["With 2% less and more volume (steps of 0.02 in ln V), and the shape and atoms relaxed, in the same magnetic order, the pressure changes by +2.93 and −2.69 GPa, which is a bulk modulus of 141 GPa. Each 1% of volume changes a by 0.33% and c by 0.35%.", "The integral of the spin density's size, which is 0.30 μB per atom, changes by −4.62% when squeezed and by +4.74% when stretched, so d ln m/d ln V is 2.34.", "The remaining notes are on the crystal's structure and ground state.", "The magnetic order is undecided, since the lowest states are too close to rank with confidence."]}, "run_times": {"this_property": ["r²SCAN relaxation in a fixed cell, 5 runs (16 atoms, 441 k-points, spin-polarised): from 38 s (1 step) to 1.9 min (4 steps) on 16 vCPUs, summing to 6.2 min."]}}